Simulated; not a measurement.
{"formula": "C11H20N2O3", "space_group": "P1", "property": "relaxed structure and formation energy", "method": {"name": "r²SCAN+rVV10", "program": "dft", "known_error": "On molecular and organic crystals with hydrogen in our tests, none with a Hubbard U, it put 14 formation energies 0.1 eV per atom below their measured enthalpies, and made volumes 5% too small, on average. Its competing phases and elements may have used any of our builds. Put on one zero, their energies agreed within 0.13 meV per atom in nine of ten, but about one magnetic run in fifty ended in another state."}, "notes": ["The hull is built from a list of measured and predicted phases of these elements, in the same method. Most of those were relaxed by a learned potential and then loosely by DFT, which in a few left the potential's cell as it was.", "The formation energy leaves out zero-point energy, which matters with so much hydrogen, and in our tests those of compounds rich in N–H bonds lay 0.06 to 0.19 eV per atom below their measured enthalpies.", "The cohesive energy is relative to free atoms, and not to free molecules.", "An organic compound can lie far above the hull and still keep, since its bonds change only over high barriers.", "The groups are judged by their atoms' distances, and leave out bonds to metals.", "A label such as C1 counts that element's sites, in the structure's order.", "The formation energy is relative to graphite, H₂ molecules, O₂ molecules and N₂ molecules.", "Our list of phases has no other structure of this formula, so none was compared.", "In a crystal of molecules, the gap in r²SCAN+rVV10 was typically 35 to 45% narrower than by G₀W₀ in our tests."], "values": {"formation_energy_eV_per_atom": -0.322, "energy_above_hull_meV_per_atom": 101, "cohesive_energy_eV_per_atom": 4.48, "band_gap_eV": 5.2, "gap_is_direct": false, "least_direct_gap_eV": 5.26, "density_g_per_cm3": 1.31, "volume_Å3_per_atom": 8.07, "magnetic_order": "none", "covalent_groups_of_non_metals_per_formula_unit": {"C11H20N2O3": 1}, "dimensions_of_bonding": 0, "is_polar": true, "nearest_neighbours_Å": {"H–N": 1.06, "C–H": 1.09, "C–O": 1.22, "C–N": 1.35}, "neighbours": {"C1": "2 H at 1.09 Å (107° apart) and 2 C at 1.51 and 1.53 Å (C–C–C 115°)", "C2": "1 H at 1.10 Å, 1 N at 1.49 Å and 2 C at 1.51 Å", "C3, C4, C6 and C9": "3 H at 1.09 to 1.10 Å and 1 C at 1.52 Å", "C5": "1 H at 1.10 Å and 3 C (2 at 1.52 and 1 at 1.53 Å)", "C7": "2 H at 1.09 Å (107° apart), 1 N at 1.44 Å and 1 C at 1.54 Å (N–C–C 113°)", "C8": "2 O at 1.25 and 1.26 Å (125° apart) and 1 C at 1.54 Å", "C10": "1 O at 1.22 Å, 1 N at 1.35 Å (O–C–N 126°) and 1 C at 1.51 Å", "C11": "2 N at 1.47 and 1.51 Å and 2 C at 1.52 Å", "H1, H2, H3, H4, H5, H7, H8, H9, H10, H11, H12, H13, H14, H15, H16, H17, H19 and H20": "1 C at 1.09 to 1.10 Å", "H6 and H18": "1 N at 1.06 to 1.07 Å, facing 1 O at 1.60 to 1.62 Å (N–H···O 168°)", "O1, O2 and O3": "1 C at 1.22 to 1.26 Å", "N1": "2 H at 1.06 and 1.07 Å (107° apart) and 2 C at 1.49 and 1.51 Å (C–N–C 108°)", "N2": "3 C (1 at 1.35, 1 at 1.44 and 1 at 1.47 Å)"}, "lowest_mixture_of_other_formulas": [{"formula": "NH3·H2O", "space_group": "Pbca", "share_of_atoms": 0.389, "formation_energy_eV_per_atom": -0.675}, {"formula": "CH4", "space_group": "I-43m", "share_of_atoms": 0.278, "formation_energy_eV_per_atom": -0.258, "structure_is_from": "the Materials Project"}, {"formula": "C", "share_of_atoms": 0.25}, {"formula": "H2O", "space_group": "R-3", "share_of_atoms": 0.083, "formation_energy_eV_per_atom": -1.067, "structure_is_from": "the Materials Project"}], "energy_above_that_mixture_meV_per_atom": 101}, "measured": ["Measured at 298 K: a = 6.006 Å, b = 6.878 Å, c = 7.972 Å, α = 90.20°, β = 98.27° and γ = 107.19° (Kiyotani and Sugawara, Acta Crystallographica C, 2012; COD 2018728). The relaxed volume is 6.6% smaller. In the measured cell, the relaxed fractional coordinates put every atom but H within 0.17 Å of its measured place, and every H within 0.36 Å. A measured place of H is often rough, above all where it was found with X-rays, which hardly see H and put it too near the atom that it is bonded to.", "Measured: volume 8.64 Å³/atom (298 K, diffraction)."], "structure": {"cell": {"a": 5.873, "b": 6.863, "c": 7.67, "alpha": 89.38, "beta": 98.74, "gamma": 107.97}, "sites": [["C", "1a", 0, 0, 0], ["C", "1a", 0.015, 0.848, 0.8643], ["C", "1a", 0.0537, 0.6678, 0.4796], ["C", "1a", 0.1666, 0.3528, 0.1381], ["C", "1a", 0.2257, 0.1875, 0.0395], ["C", "1a", 0.4376, 0.132, 0.1448], ["C", "1a", 0.5506, 0.4189, 0.6029], ["C", "1a", 0.6395, 0.2324, 0.6459], ["C", "1a", 0.7238, 0.8307, 0.4069], ["C", "1a", 0.7984, 0.6557, 0.8395], ["C", "1a", 0.8771, 0.7547, 0.5523], ["H", "1a", 0.0153, 0.3943, 0.064], ["H", "1a", 0.1165, 0.2991, 0.2663], ["H", "1a", 0.1783, 0.6311, 0.5855], ["H", "1a", 0.1565, 0.7785, 0.3948], ["H", "1a", 0.1782, 0.8013, 0.8992], ["H", "1a", 0.1946, 0.9959, 0.6597], ["H", "1a", 0.2793, 0.2503, 0.9147], ["H", "1a", 0.3235, 0.4909, 0.1615], ["H", "1a", 0.3958, 0.0808, 0.2754], ["H", "1a", 0.3865, 0.4002, 0.6605], ["H", "1a", 0.4798, 0.0094, 0.0796], ["H", "1a", 0.5017, 0.4198, 0.4597], ["H", "1a", 0.6009, 0.2647, 0.1621], ["H", "1a", 0.5781, 0.8664, 0.4585], ["H", "1a", 0.6519, 0.7176, 0.2974], ["H", "1a", 0.8365, 0.9704, 0.3555], ["H", "1a", 0.8404, 0.0481, 0.9545], ["H", "1a", 0.9312, 0.0488, 0.6744], ["H", "1a", 0.9669, 0.9156, 0.1201], ["H", "1a", 0.9533, 0.5279, 0.4012], ["O", "1a", 0.4797, 0.0626, 0.6543], ["O", "1a", 0.7045, 0.5562, 0.9573], ["O", "1a", 0.8628, 0.2598, 0.6634], ["N", "1a", 0.0139, 0.9296, 0.6835], ["N", "1a", 0.7287, 0.6119, 0.6647]], "relaxed_in": "r²SCAN+rVV10", "before_relaxation": {"source": "a measured one from the Crystallography Open Database", "space_group": "P1", "cell": {"a": 6.006, "b": 6.878, "c": 7.972, "alpha": 90.2, "beta": 98.27, "gamma": 107.19}, "sites": [["C", "1a", 0, 0, 0], ["C", "1a", 0.0103, 0.8461, 0.8675], ["C", "1a", 0.0552, 0.6548, 0.5055], ["C", "1a", 0.1719, 0.3464, 0.1425], ["C", "1a", 0.2219, 0.1817, 0.0402], ["C", "1a", 0.4276, 0.1219, 0.1344], ["C", "1a", 0.5489, 0.4225, 0.6177], ["C", "1a", 0.6237, 0.2291, 0.6505], ["C", "1a", 0.7338, 0.8189, 0.4233], ["C", "1a", 0.7979, 0.6577, 0.8442], ["C", "1a", 0.8777, 0.7463, 0.5684], ["H", "1a", 0.0382, 0.3801, 0.0836], ["H", "1a", 0.1389, 0.2977, 0.2517], ["H", "1a", 0.1505, 0.6197, 0.6008], ["H", "1a", 0.1542, 0.7525, 0.4412], ["H", "1a", 0.1536, 0.8056, 0.8986], ["H", "1a", 0.1544, 0.98, 0.6715], ["H", "1a", 0.266, 0.2377, 0.9327], ["H", "1a", 0.3069, 0.4654, 0.157], ["H", "1a", 0.3889, 0.0686, 0.2412], ["H", "1a", 0.4126, 0.4131, 0.6729], ["H", "1a", 0.4599, 0.0197, 0.0677], ["H", "1a", 0.501, 0.4274, 0.4967], ["H", "1a", 0.5642, 0.2394, 0.154], ["H", "1a", 0.6094, 0.8567, 0.465], ["H", "1a", 0.6671, 0.7113, 0.3372], ["H", "1a", 0.8338, 0.9347, 0.3761], ["H", "1a", 0.8676, 0.0505, 0.9615], ["H", "1a", 0.9316, 0.0204, 0.6832], ["H", "1a", 0.9697, 0.9309, 0.104], ["H", "1a", 0.9723, 0.5346, 0.4347], ["O", "1a", 0.4606, 0.0668, 0.6487], ["O", "1a", 0.7051, 0.563, 0.9576], ["O", "1a", 0.8384, 0.2458, 0.6723], ["N", "1a", 0.0063, 0.9243, 0.6929], ["N", "1a", 0.7297, 0.6107, 0.6766]]}}, "notes_on_the_results": {"notes": ["DFT reaches this structure both by itself and after a learned potential has taken the relaxation's first steps. No distortion of lower symmetry was looked for, except any that an order of spins or orbitals brings, so the crystal may be unstable against one.", "Its volume ends 7% smaller than in the measured structure from which it began. The calculation leaves out thermal and zero-point expansion.", "The strongest bonds, judged by their lengths, form separate C₁₁H₂₀O₃N₂ groups, and the shortest contact between those is H–O at 1.60 Å. Between atoms other than H it is O–N at 2.65 Å.", "No moments survive from a start with parallel spins.", "The band gap is indirect, from a point near k = (0.14, −0.43, 0.04) to Γ. The least direct gap lies at a point near k = (0.05, −0.39, 0.15). Here k is in the reciprocal axes of the conventional cell."]}, "run_times": {"relaxation_and_ground_state": ["The learned potential PET-MAD, first guess at the structure, which DFT may not use (36 atoms): 33 s on 4 vCPUs (AMD EPYC).", "r²SCAN+rVV10 single point, 2 runs (36 atoms, 36 k-points, spin-polarised): 12 s each on 16 vCPUs (AMD EPYC).", "r²SCAN+rVV10 relaxation, 4 runs (36 atoms): from 7 s (24 k-points, 4 steps) to 27 s (36 k-points, 11 steps) on 16 vCPUs (AMD EPYC), summing to 74 s.", "r²SCAN+rVV10 single point with band energies, 3 runs (36 atoms, 36 k-points): from 9 s (bands at 15 k-points) to 17 s (bands at 144 k-points) on 16 vCPUs (AMD EPYC), summing to 39 s.", "Together these used 39 vCPU-minutes."]}}